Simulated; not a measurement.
{"material": "β-Al₀.₂₅In₀.₂₅Ga₁.₅O₃/β-Al₁.₅In₀.₅O₃ on β-Al₀.₂₅In₀.₂₅Ga₁.₅O₃(−201)", "family": "junctions of β-Ga₂O₃'s alloys", "design": {"substrate": "beta-Al0.25In0.25Ga1.5O3", "face": "-201", "first": "beta-Al0.25In0.25Ga1.5O3", "second": "beta-Al1.5In0.5O3"}, "junction": "β-Al₀.₂₅In₀.₂₅Ga₁.₅O₃/β-Al₁.₅In₀.₅O₃ on β-Al₀.₂₅In₀.₂₅Ga₁.₅O₃(−201)", "structure": "β-gallia", "substrate": "β-Al₀.₂₅In₀.₂₅Ga₁.₅O₃", "face": "(−201)", "method": {"program": "dft", "version": "0.2.0 for most permittivities and relaxations of superlattices", "settings": "PAW at 520 eV. Each layer is relaxed in r²SCAN as a strained bulk crystal. Its band edges are those of a dielectric-dependent hybrid, which is PBE0 with its share of exact exchange set once to the inverse of the layer's electronic permittivity in r²SCAN. r²SCAN adds the shifts from a finer k-mesh and from spin–orbit coupling. The potentials at the atoms of an r²SCAN superlattice line up the two layers, whose middles are held while the interfaces relax, and the barriers are the mean of its two interfaces'."}, "check_against_measurements": {"summary": "The barrier for electrons was compared with 10 measured junctions of β-(Al,Ga)₂O₃ on β-Ga₂O₃ (Bhuiyan et al., 2020, 2021 and 2023; Wakabayashi et al., 2018), each a valence offset from photoemission plus measured gaps, with up to 52% Al, which was rounded to eighths. Its mean error was 0.07 eV in a value and 0.12 eV in a change between two junctions, but nine of the ten come from one laboratory and are uncertain by 0.15 to 0.2 eV, and four are on (100), which isn't offered here since its calculated value depends by up to 0.2 eV on where the alloy's cell is cut. The barrier for holes, on which the type of alignment rests, failed its check, and the face's effect, alloys with In or more Al, other substrates and the gaps are unchecked.", "properties": {"barrier for electrons": {"bar": "met", "least_change_taken_as_resolved": "0.2 eV"}}, "failed": {"barrier for holes": "an error in a change of 0.133 eV, against a bar of 0.06 and 0.125 for predicting no change"}}, "warnings": "An alloy is one small ordered cell, the interfaces are undoped, and the atoms don't vibrate. Whether a layer could be grown, or would relax its strain, separate or take another structure, is untested.", "definitions": "The barrier for electrons is the second layer's conduction edge less the first's, and that for holes is the first's valence edge less the second's. Of the four methods, the last is the result, and the only one that the check against measurements speaks of. The substrate only sets the lattice in the plane. Strain is positive under tension, against a lattice that in an alloy is interpolated linearly between calculated ones.", "barriers_from_the_first_layer_into_the_second_eV": {"r²SCAN": {"electrons": 0.871, "holes": -0.104}, "HSE06": {"electrons": 0.772, "holes": -0.065}, "dielectric-dependent hybrid": {"electrons": 0.912, "holes": 0.215}, "that hybrid with spin–orbit coupling": {"electrons": 0.912, "holes": 0.216}}, "calculated_alignment": "straddling (type I)", "layers": [{"material": "β-Al₀.₂₅In₀.₂₅Ga₁.₅O₃", "is_an_ordered_model_of_an_alloy": true, "strains_along_the_cell_vectors_in_the_plane_percent": [0.0, 0.0], "principal_strains_in_the_plane_percent": [0.0, 0.0], "strain_along_the_growth_percent": 0.0, "mean_bonds_A": {"In–O": 2.139, "Al–O": 1.954, "Ga–O": 2.01, "Ga–O in tetrahedra": 1.847}, "electronic_permittivity_r2scan": 3.71, "share_of_exact_exchange": 0.27, "orbitals_of_the_edges_r2scan": {"valence": {"O 2p": 0.985, "Ga 3d": 0.011}, "conduction": {"O 2s": 0.303, "O 2p": 0.036, "In 5s": 0.122, "Al 3s": 0.038, "Ga 4s": 0.486, "Ga 4p": 0.013}}, "gap_eV": {"r²SCAN": 2.905, "HSE06": 4.022, "dielectric-dependent hybrid": 4.948, "that hybrid with spin–orbit coupling": 4.949}, "structure_before_relaxing_A": {"symbols": ["O", "O", "O", "O", "O", "O", "O", "O", "O", "O", "O", "O", "In", "Al", "Ga", "Ga", "Ga", "Ga", "Ga", "Ga"], "cell": [[14.927203, 0.0, 0.0], [0.0, 3.07, 0.0], [3.448167, 0.0, 4.71088]], "positions": [[3.330658, 0.0, 1.022261], [10.79426, 1.535, 1.022261], [13.222811, 0.0, 1.036394], [5.75921, 1.535, 1.036394], [8.317657, 0.0, 1.248383], [15.781258, 1.535, 1.248383], [10.057713, 0.0, 3.462497], [2.594112, 1.535, 3.462497], [5.152559, 0.0, 3.674486], [12.61616, 1.535, 3.674486], [15.044712, 0.0, 3.688619], [7.58111, 1.535, 3.688619], [5.095938, 0.0, 0.028265], [12.559539, 1.535, 0.028265], [13.279432, 0.0, 4.682614], [5.815831, 1.535, 4.682614], [14.911299, 0.0, 1.813689], [7.447697, 1.535, 1.813689], [3.464071, 0.0, 2.897191], [10.927672, 1.535, 2.897191]]}, "structure_after_relaxing_A": {"symbols": ["O", "O", "O", "O", "O", "O", "O", "O", "O", "O", "O", "O", "In", "Al", "Ga", "Ga", "Ga", "Ga", "Ga", "Ga"], "cell": [[14.927203, 0.0, 0.0], [0.0, 3.07, 0.0], [3.472715, 0.0, 4.71103]], "positions": [[3.176659, -0.0, 1.067377], [10.917996, 1.535, 0.97317], [13.200905, -0.0, 0.967886], [5.86735, 1.535, 1.168017], [8.437297, 0.0, 1.248886], [15.684191, 1.535, 1.267164], [10.265239, 0.0, 3.389681], [2.512926, 1.535, 3.514893], [5.012165, -0.0, 3.726962], [12.737675, 1.535, 3.675811], [15.110143, 0.0, 3.694786], [7.47471, 1.535, 3.644826], [5.102785, -0.0, 0.001193], [12.561932, 1.535, -0.004019], [13.391003, 0.0, 4.691], [5.689195, 1.535, 4.706026], [14.83737, -0.0, 1.828343], [7.560993, 1.535, 1.789175], [3.347508, -0.0, 2.93122], [11.111134, 1.535, 2.827907]]}}, {"material": "β-Al₁.₅In₀.₅O₃", "is_an_ordered_model_of_an_alloy": true, "strains_along_the_cell_vectors_in_the_plane_percent": [0.58, 1.15], "principal_strains_in_the_plane_percent": [0.58, 1.15], "strain_along_the_growth_percent": -0.38, "mean_bonds_A": {"In–O": 2.145, "Al–O": 1.976, "Al–O in tetrahedra": 1.778}, "electronic_permittivity_r2scan": 3.22, "share_of_exact_exchange": 0.31, "orbitals_of_the_edges_r2scan": {"valence": {"O 2p": 0.969, "Al 3p": 0.02}, "conduction": {"O 2s": 0.283, "O 2p": 0.089, "In 5s": 0.321, "In 5p": 0.019, "Al 3s": 0.281, "Al 3p": 0.008}}, "gap_eV": {"r²SCAN": 3.671, "HSE06": 4.728, "dielectric-dependent hybrid": 6.075, "that hybrid with spin–orbit coupling": 6.077}, "structure_before_relaxing_A": {"symbols": ["O", "O", "O", "O", "O", "O", "O", "O", "O", "O", "O", "O", "In", "Al", "In", "Al", "Al", "Al", "Al", "Al"], "cell": [[14.927203, 0.0, 0.0], [0.0, 3.07, 0.0], [3.396119, 0.0, 4.630291]], "positions": [[3.319364, 0.0, 1.004773], [10.782965, 1.535, 1.004773], [13.211361, 0.0, 1.018664], [5.747759, 1.535, 1.018664], [8.303864, 0.0, 1.227027], [15.767466, 1.535, 1.227027], [10.019458, 0.0, 3.403264], [2.555857, 1.535, 3.403264], [5.111962, 0.0, 3.611627], [12.575563, 1.535, 3.611627], [15.003958, 0.0, 3.625518], [7.540357, 1.535, 3.625518], [5.095626, 0.0, 0.027782], [12.559227, 1.535, 0.027782], [13.227697, 0.0, 4.60251], [5.764095, 1.535, 4.60251], [14.89126, 0.0, 1.782662], [7.427659, 1.535, 1.782662], [3.432062, 0.0, 2.847629], [10.895663, 1.535, 2.847629]]}, "structure_after_relaxing_A": {"symbols": ["O", "O", "O", "O", "O", "O", "O", "O", "O", "O", "O", "O", "In", "Al", "In", "Al", "Al", "Al", "Al", "Al"], "cell": [[14.927203, 0.0, 0.0], [0.0, 3.07, 0.0], [3.464254, 0.0, 4.636757]], "positions": [[3.143196, 0.0, 1.088], [11.081669, 1.535, 1.043335], [13.418072, 0.0, 0.912391], [5.819074, 1.535, 1.090674], [8.178169, 0.0, 1.382459], [15.735557, 1.535, 1.24514], [10.213288, -0.0, 3.254298], [2.6559, 1.535, 3.391617], [4.973385, 0.0, 3.724366], [12.572382, 1.535, 3.546082], [15.248261, 0.0, 3.548757], [7.309788, 1.535, 3.593422], [5.016564, -0.0, -0.039994], [12.7361, 1.535, -0.017156], [13.374893, 0.0, 4.67675], [5.655357, 1.535, 4.653912], [14.995544, -0.0, 1.750748], [7.380845, 1.535, 1.818587], [3.395913, 0.0, 2.886009], [11.010612, 1.535, 2.81817]]}}], "superlattice": {"thicknesses_A": {"β-Al₀.₂₅In₀.₂₅Ga₁.₅O₃": 14.1, "β-Al₁.₅In₀.₅O₃": 13.9}, "atoms_held": [1, 4, 7, 10, 13, 16, 19, 22, 25, 28, 31, 34, 37, 40, 43, 46, 49, 52, 55, 58, 61, 64, 67, 70, 73, 76, 79, 82, 85, 88, 91, 94, 97, 100, 103, 106, 109, 112, 115, 118], "structure_before_relaxing_A": {"symbols": ["O", "O", "O", "O", "O", "O", "O", "O", "O", "O", "O", "O", "O", "O", "O", "O", "O", "O", "O", "O", "O", "O", "O", "O", "O", "O", "O", "O", "O", "O", "O", "O", "O", "O", "O", "O", "In", "In", "In", "Al", "Al", "Al", "Ga", "Ga", "Ga", "Ga", "Ga", "Ga", "Ga", "Ga", "Ga", "Ga", "Ga", "Ga", "Ga", "Ga", "Ga", "Ga", "Ga", "Ga", "O", "O", "O", "O", "O", "O", "O", "O", "O", "O", "O", "O", "O", "O", "O", "O", "O", "O", "O", "O", "O", "O", "O", "O", "O", "O", "O", "O", "O", "O", "O", "O", "O", "O", "O", "O", "In", "In", "In", "Al", "Al", "Al", "In", "In", "In", "Al", "Al", "Al", "Al", "Al", "Al", "Al", "Al", "Al", "Al", "Al", "Al", "Al", "Al", "Al"], "cell": [[14.927203, 0.0, 0.0], [0.0, 3.07, 0.0], [5.883704, 0.0, 28.043361]], "positions": [[3.176659, 0.0, 1.067377], [6.649374, 0.0, 5.778407], [10.122089, 0.0, 10.489437], [10.917996, 1.535, 0.97317], [14.390711, 1.535, 5.6842], [2.936223, 1.535, 10.39523], [13.200905, 0.0, 0.967886], [1.746417, 0.0, 5.678916], [5.219132, 0.0, 10.389946], [5.86735, 1.535, 1.168017], [9.340065, 1.535, 5.879047], [12.81278, 1.535, 10.590077], [8.437297, 0.0, 1.248886], [11.910012, 0.0, 5.959916], [15.382727, 0.0, 10.670946], [0.756988, 1.535, 1.267164], [4.229703, 1.535, 5.978194], [7.702418, 1.535, 10.689224], [10.265239, 0.0, 3.389681], [13.737954, 0.0, 8.100711], [17.210669, 0.0, 12.811741], [2.512926, 1.535, 3.514893], [5.985641, 1.535, 8.225923], [9.458356, 1.535, 12.936953], [5.012165, 0.0, 3.726962], [8.48488, 0.0, 8.437992], [11.957595, 0.0, 13.149022], [12.737675, 1.535, 3.675811], [16.21039, 1.535, 8.386841], [4.755902, 1.535, 13.097871], [15.110143, 0.0, 3.694786], [3.655655, 0.0, 8.405816], [7.12837, 0.0, 13.116846], [7.47471, 1.535, 3.644826], [10.947425, 1.535, 8.355856], [14.42014, 1.535, 13.066886], [5.102785, 0.0, 0.001193], [8.5755, 0.0, 4.712223], [12.048215, 0.0, 9.423253], [18.445636, 1.535, 28.039342], [1.107444, 1.535, 4.707011], [4.580159, 1.535, 9.418041], [13.391003, 0.0, 4.691], [16.863718, 0.0, 9.40203], [5.40923, 0.0, 14.11306], [5.689195, 1.535, 4.706026], [9.16191, 1.535, 9.417056], [12.634625, 1.535, 14.128086], [14.83737, 0.0, 1.828343], [3.382882, 0.0, 6.539373], [6.855597, 0.0, 11.250403], [7.560993, 1.535, 1.789175], [11.033708, 1.535, 6.500205], [14.506423, 1.535, 11.211235], [3.347508, 0.0, 2.93122], [6.820223, 0.0, 7.64225], [10.292938, 0.0, 12.35328], [11.111134, 1.535, 2.827907], [14.583849, 1.535, 7.538937], [3.129361, 1.535, 12.249967], [13.561341, 0.0, 15.22109], [17.025595, 0.0, 19.857847], [5.562646, 0.0, 24.494604], [6.572611, 1.535, 15.176425], [10.036865, 1.535, 19.813182], [13.501119, 1.535, 24.449939], [8.909014, 0.0, 15.045481], [12.373268, 0.0, 19.682238], [15.837522, 0.0, 24.318995], [16.237219, 1.535, 15.223764], [4.77427, 1.535, 19.860521], [8.238524, 1.535, 24.497278], [3.669111, 0.0, 15.515549], [7.133365, 0.0, 20.152306], [10.597619, 0.0, 24.789063], [11.226499, 1.535, 15.37823], [14.690753, 1.535, 20.014987], [18.155007, 1.535, 24.651744], [5.70423, 0.0, 17.387388], [9.168484, 0.0, 22.024145], [12.632738, 0.0, 26.660902], [13.074045, 1.535, 17.524707], [16.538299, 1.535, 22.161464], [20.002553, 1.535, 26.798221], [15.39153, 0.0, 17.857456], [18.855784, 0.0, 22.494213], [7.392835, 0.0, 27.13097], [8.063324, 1.535, 17.679172], [11.527578, 1.535, 22.315929], [14.991832, 1.535, 26.952686], [10.739203, 0.0, 17.681847], [14.203457, 0.0, 22.318604], [17.667711, 0.0, 26.955361], [17.727933, 1.535, 17.726512], [6.264984, 1.535, 22.363269], [9.729238, 1.535, 27.000026], [15.434709, 0.0, 14.093096], [3.97176, 0.0, 18.729853], [7.436014, 0.0, 23.36661], [8.227042, 1.535, 14.115934], [11.691296, 1.535, 18.752691], [15.15555, 1.535, 23.389448], [8.865835, 0.0, 18.80984], [12.330089, 0.0, 23.446597], [9.910639, 0.0, 0.039993], [16.073502, 1.535, 18.787002], [19.537756, 1.535, 23.423759], [2.191103, 1.535, 0.017155], [10.486486, 0.0, 15.883838], [13.95074, 0.0, 20.520595], [17.414994, 0.0, 25.157352], [17.79899, 1.535, 15.951677], [6.336041, 1.535, 20.588434], [9.800295, 1.535, 25.225191], [13.814058, 0.0, 17.019099], [17.278312, 0.0, 21.655856], [5.815363, 0.0, 26.292613], [6.501554, 1.535, 16.95126], [9.965808, 1.535, 21.588017], [13.430062, 1.535, 26.224774]]}, "structure_after_relaxing_A": {"symbols": ["O", "O", "O", "O", "O", "O", "O", "O", "O", "O", "O", "O", "O", "O", "O", "O", "O", "O", "O", "O", "O", "O", "O", "O", "O", "O", "O", "O", "O", "O", "O", "O", "O", "O", "O", "O", "In", "In", "In", "Al", "Al", "Al", "Ga", "Ga", "Ga", "Ga", "Ga", "Ga", "Ga", "Ga", "Ga", "Ga", "Ga", "Ga", "Ga", "Ga", "Ga", "Ga", "Ga", "Ga", "O", "O", "O", "O", "O", "O", "O", "O", "O", "O", "O", "O", "O", "O", "O", "O", "O", "O", "O", "O", "O", "O", "O", "O", "O", "O", "O", "O", "O", "O", "O", "O", "O", "O", "O", "O", "In", "In", "In", "Al", "Al", "Al", "In", "In", "In", "Al", "Al", "Al", "Al", "Al", "Al", "Al", "Al", "Al", "Al", "Al", "Al", "Al", "Al", "Al"], "cell": [[14.927203, 0.0, 0.0], [0.0, 3.07, 0.0], [5.883704, 0.0, 28.043361]], "positions": [[3.108257, -0.0, 1.04398], [6.649374, 0.0, 5.778407], [10.124668, -0.0, 10.489267], [11.085508, 1.535, 1.004507], [14.390711, 1.535, 5.6842], [2.940166, 1.535, 10.393226], [13.320373, -0.0, 0.903455], [1.746417, 0.0, 5.678916], [5.225581, 0.0, 10.405176], [5.7429, 1.535, 1.134465], [9.340065, 1.535, 5.879047], [12.812577, 1.535, 10.591247], [8.261236, 0.0, 1.346111], [11.910012, 0.0, 5.959916], [15.376558, -0.0, 10.663623], [0.833773, 1.535, 1.260138], [4.229703, 1.535, 5.978194], [7.699347, 1.535, 10.695179], [10.255651, -0.0, 3.358434], [13.737954, 0.0, 8.100711], [17.200418, -0.0, 12.786903], [2.519668, 1.535, 3.518564], [5.985641, 1.535, 8.225923], [9.450918, 1.535, 12.919906], [5.011168, -0.0, 3.711095], [8.48488, 0.0, 8.437992], [11.962693, 0.0, 13.168334], [12.755859, 1.535, 3.695202], [16.21039, 1.535, 8.386841], [4.727788, 1.535, 13.151886], [15.119861, -0.0, 3.691179], [3.655655, 0.0, 8.405816], [7.119472, 0.0, 13.155], [7.434465, 1.535, 3.693778], [10.947425, 1.535, 8.355856], [14.418565, 1.535, 13.069085], [5.008188, -0.0, -0.04443], [8.5755, 0.0, 4.712223], [12.046292, 0.0, 9.42893], [18.584504, 1.535, 27.980928], [1.107444, 1.535, 4.707011], [4.587861, 1.535, 9.428391], [13.407541, 0.0, 4.704713], [16.863718, 0.0, 9.40203], [5.396213, 0.0, 14.150965], [5.677144, 1.535, 4.720943], [9.16191, 1.535, 9.417056], [12.647939, 1.535, 14.149608], [14.916952, -0.0, 1.817323], [3.382882, 0.0, 6.539373], [6.865189, 0.0, 11.282088], [7.391986, 1.535, 1.855912], [11.033708, 1.535, 6.500205], [14.506001, 1.535, 11.214509], [3.342975, -0.0, 2.904925], [6.820223, 0.0, 7.64225], [10.29723, 0.0, 12.360325], [11.143043, 1.535, 2.859605], [14.583849, 1.535, 7.538937], [3.126238, 1.535, 12.24994], [13.626928, 0.0, 15.238822], [17.025595, 0.0, 19.857847], [5.558508, -0.0, 24.492902], [6.406279, 1.535, 15.153377], [10.036865, 1.535, 19.813182], [13.493815, 1.535, 24.45108], [8.799993, 0.0, 15.096858], [12.373268, 0.0, 19.682238], [15.830327, -0.0, 24.305172], [16.347637, 1.535, 15.248598], [4.77427, 1.535, 19.860521], [8.239558, 1.535, 24.492065], [3.835959, -0.0, 15.426492], [7.133365, 0.0, 20.152306], [10.603264, 0.0, 24.79261], [11.146054, 1.535, 15.382823], [14.690753, 1.535, 20.014987], [18.152236, 1.535, 24.642081], [5.708588, 0.0, 17.42642], [9.168484, 0.0, 22.024145], [12.641209, 0.0, 26.682018], [13.071372, 1.535, 17.521335], [16.538299, 1.535, 22.161464], [20.001107, 1.535, 26.804574], [15.398238, 0.0, 17.867394], [18.855784, 0.0, 22.494213], [7.38457, -0.0, 27.111677], [8.048256, 1.535, 17.653136], [11.527578, 1.535, 22.315929], [15.016555, 1.535, 26.905901], [10.72856, 0.0, 17.685378], [14.203457, 0.0, 22.318604], [17.670969, -0.0, 26.922222], [17.772285, 1.535, 17.678942], [6.264984, 1.535, 22.363269], [9.726182, 1.535, 26.991774], [15.52502, 0.0, 14.128653], [3.97176, 0.0, 18.729853], [7.436997, -0.0, 23.359296], [8.088657, 1.535, 14.176573], [11.691296, 1.535, 18.752691], [15.148577, 1.535, 23.380053], [8.849392, -0.0, 18.797383], [12.330089, 0.0, 23.446597], [9.918831, -0.0, 0.008597], [16.084063, 1.535, 18.774952], [19.537756, 1.535, 23.423759], [2.176909, 1.535, -0.004382], [10.407647, 0.0, 15.895637], [13.95074, 0.0, 20.520595], [17.406519, -0.0, 25.129743], [17.947477, 1.535, 15.891142], [6.336041, 1.535, 20.588434], [9.801368, 1.535, 25.217556], [13.822567, 0.0, 17.038649], [17.278312, 0.0, 21.655856], [5.808495, -0.0, 26.284932], [6.465336, 1.535, 16.936283], [9.965808, 1.535, 21.588017], [13.435914, 1.535, 26.225563]]}}, "run_times": ["r²SCAN relaxation of a strained layer in the DFT code, 2 runs (20 atoms): 33 to 62 s each on 16 vCPUs (AMD EPYC, Intel Xeon).", "r²SCAN bands and permittivity of a strained layer in the DFT code, 2 runs (20 atoms): 30 to 164 s each on 16 vCPUs (AMD EPYC, Intel Xeon).", "r²SCAN, HSE06, dielectric-dependent hybrid and spin–orbit levels of a strained layer in the DFT code, 2 runs (20 atoms): 26 to 74 s each on 16 vCPUs (AMD EPYC, Intel Xeon).", "r²SCAN relaxation of the superlattice (120 atoms): 63 s on 16 vCPUs (AMD EPYC)."]}